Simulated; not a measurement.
{"pair": "Ge–Sb", "atomic_numbers": [32, 51], "series": ["Short-range repulsion between Ge and another atom", "Short-range repulsion between Sb and another atom"], "about": "The energy of two neutral atoms as they're pushed together, over that of the separate atoms in the same method. It sets how an ion scatters and slows in plasma etching, sputtering and implantation. Each value is that of the lowest electronic state found with the nuclei at rest. A real collision can be too fast to stay in that state, and can eject electrons, and in a solid the neighbours change the last few eV.", "method": "All-electron calculations in PySCF, spin-unrestricted, with scalar relativity (spin-free X2C), Gaussian nuclei, density fitting and no spin–orbit coupling. The basis is Dyall's uncontracted all-electron triple-zeta one, to which we added even-tempered diffuse functions, and d and f functions in its gaps. It has no counterpoise correction. Of the functionals, r²SCAN is the main one, and only ωB97M-V has a term for dispersion.", "search": "At each distance r²SCAN searched the spins and the numbers of filled σ, π, δ and φ orbitals, in the like double-zeta basis, with real orbitals and the symmetry C2v. It moved one electron at a time, tried the neighbouring distances' configurations and orbitals, and tried opposite spins on the two atoms. The other methods ranked up to twelve of its configurations within 2 eV of its lowest, in that basis. Its own lowest few and each of theirs were then run in the triple-zeta basis, where each method gives its lowest. They all start from r²SCAN's orbitals, so they can miss a state that it puts higher or lacks, as where Hartree–Fock would part the two spins further, or slide into another of the same symmetry. No solution's stability was tested, so one may be a saddle point, and too high. For each free atom, up to eight within 2 eV were run in every method. A d-block atom was also run from every high-spin filling of its s and d orbitals, and of their hybrids. Under about 100 eV, Hartree–Fock then made a like search of its own for the pair, and gives the lower of its two results. MP2 and CCSD(T) weren't run on that search's states.", "correlated_methods": "CCSD(T) is unrestricted MP2 in the triple-zeta basis, plus the difference between CCSD(T) and MP2 in the double-zeta one, without its highest empty orbitals. For the pair it's the lowest over the configurations that are lowest in r²SCAN, ωB97M-V or MP2. A run with an amplitude over 0.6 has broken down, and isn't counted, for the pair or for an atom. CCSD(T) also needs the same Hartree–Fock determinant in both bases. So under 100 eV it isn't given where a jump in the difference between their MP2 correlation energies suggests otherwise, as at about 0.2% of points. MP2 and CCSD(T) correlate the outer 29 of the 83 electrons, and are given only at distances where a gap still lies between those and the rest. In MP2 tests of four heavy pairs that freeze shallow shells, that raised the repulsion by up to 4% at 20 to 110 eV, and by up to 16% at a few eV.", "formulas": "ZBL, Kr–C and Molière aren't calculations of this pair. They're the general screened Coulomb formulas that simulators of sputtering and implantation use, with the last two on Firsov's screening length, as in SDTrimSP's manual (Mutzke et al., report IPP 2019-02).", "numerical_checks": "A sample of 89 pairs was searched again, about twice as widely. Atoms with open d shells are the hardest to search, and there is one such atom in 39 of those pairs, and two in 14. Of the sample's 1845 distances, the second search was over 0.05 eV lower at 5 (at worst by 0.08 eV, for Mg–La at 2.2 Å, or 4% of its energy of 2.11 eV), and the first at 4 (at worst by 0.12 eV, for Br–Zr at 2 Å, or 7.1% of its energy of -1.67 eV). At 24 test geometries of 12 pairs, a much finer grid, exact integrals on the same density, and dropping fewer nearly dependent functions each moved r²SCAN's repulsion by at most 0.004 eV, and at most 0.7%.", "lab_check": "This sort of pair hasn't been checked against measurements, which we have only for pairs of noble gases. Pairs of noble gases missed our check against 26 curves of 14 pairs, which were fitted to the scattering of fast beams between 1954 and 1974, and mostly come from one review (Leonas, Sov. Phys. Usp. 15, 266 (1973)). At the middles of those curves, from 0.4 to 78 eV, r²SCAN's closest approach is off by a mean 5.4% (the mark was 5%, the signed mean is +3.7% and the worst 13%), CCSD(T)'s by 5.4% and the ZBL formula's by 9.7%. In its changes between pairs, of a mean 0.61 Å, r²SCAN is off by 21% (the mark was a third), with the right sign in 219 of the 222 over 0.1 Å.", "free_atoms_in_r²SCAN": {"Ge": {"spin": 2, "highest_filled_level_eV": -4.69}, "Sb": {"spin": 3, "highest_filled_level_eV": -5.83}}, "energies_eV": [{"distance_Å": 0.3, "r²SCAN": 9839.6, "LDA": 9813.6, "PBE0": 9833.5, "ωB97M-V": 9839.2, "Hartree–Fock": 9852.8, "ZBL": 10110.4, "Kr–C": 9666.2, "Molière": 10227.3}, {"distance_Å": 0.35, "r²SCAN": 6634.8, "LDA": 6613.0, "PBE0": 6630.3, "ωB97M-V": 6635.2, "Hartree–Fock": 6648.1, "ZBL": 6781.6, "Kr–C": 6480.4, "Molière": 7168.4}, {"distance_Å": 0.4, "r²SCAN": 4688.2, "LDA": 4670.8, "PBE0": 4685.4, "ωB97M-V": 4689.3, "Hartree–Fock": 4701.6, "ZBL": 4707.6, "Kr–C": 4485.4, "Molière": 5182.3}, {"distance_Å": 0.45, "r²SCAN": 3310.5, "LDA": 3297.4, "PBE0": 3308.2, "ωB97M-V": 3311.6, "Hartree–Fock": 3318.7, "ZBL": 3358.8, "Kr–C": 3185.4, "Molière": 3830.0}, {"distance_Å": 0.5, "r²SCAN": 2368.1, "LDA": 2357.2, "PBE0": 2366.3, "ωB97M-V": 2369.1, "Hartree–Fock": 2374.5, "ZBL": 2450.7, "Kr–C": 2311.0, "Molière": 2876.9}, {"distance_Å": 0.6, "r²SCAN": 1314.4, "LDA": 1306.3, "PBE0": 1313.7, "ωB97M-V": 1315.8, "Hartree–Fock": 1321.1, "ZBL": 1374.6, "Kr–C": 1280.4, "Molière": 1679.9}, {"distance_Å": 0.7, "r²SCAN": 785.0, "LDA": 778.1, "PBE0": 784.7, "ωB97M-V": 786.3, "Hartree–Fock": 793.1, "ZBL": 812.6, "Kr–C": 747.8, "Molière": 1012.4}, {"distance_Å": 0.8, "r²SCAN": 479.7, "LDA": 474.1, "PBE0": 479.6, "ωB97M-V": 480.9, "Hartree–Fock": 486.9, "MP2": 481.2, "CCSD(T)": 482.4, "ZBL": 499.4, "Kr–C": 454.1, "Molière": 623.6}, {"distance_Å": 0.9, "r²SCAN": 292.0, "LDA": 287.7, "PBE0": 292.1, "ωB97M-V": 293.1, "Hartree–Fock": 297.7, "MP2": 292.4, "CCSD(T)": 293.5, "ZBL": 316.5, "Kr–C": 283.8, "Molière": 390.4}, {"distance_Å": 1.0, "r²SCAN": 179.3, "LDA": 175.9, "PBE0": 179.5, "ωB97M-V": 180.2, "Hartree–Fock": 183.8, "MP2": 179.1, "CCSD(T)": 180.0, "ZBL": 205.7, "Kr–C": 181.2, "Molière": 247.5}, {"distance_Å": 1.1, "r²SCAN": 112.3, "LDA": 109.5, "PBE0": 112.5, "ωB97M-V": 113.0, "Hartree–Fock": 116.1, "MP2": 111.9, "CCSD(T)": 112.7, "ZBL": 136.6, "Kr–C": 117.6, "Molière": 158.5}, {"distance_Å": 1.2, "r²SCAN": 71.58, "LDA": 69.17, "PBE0": 71.85, "ωB97M-V": 72.2, "Hartree–Fock": 75.07, "MP2": 71.19, "CCSD(T)": 71.88, "ZBL": 92.52, "Kr–C": 77.25, "Molière": 102.3}, {"distance_Å": 1.3, "r²SCAN": 46.04, "LDA": 43.88, "PBE0": 46.3, "ωB97M-V": 46.56, "Hartree–Fock": 49.39, "MP2": 45.7, "CCSD(T)": 46.33, "ZBL": 63.77, "Kr–C": 51.26, "Molière": 66.55}, {"distance_Å": 1.4, "r²SCAN": 29.46, "LDA": 27.5, "PBE0": 29.71, "ωB97M-V": 29.91, "Hartree–Fock": 32.72, "MP2": 29.19, "CCSD(T)": 29.77, "ZBL": 44.67, "Kr–C": 34.28, "Molière": 43.53}, {"distance_Å": 1.5, "r²SCAN": 18.43, "LDA": 16.62, "PBE0": 18.65, "ωB97M-V": 18.81, "Hartree–Fock": 21.58, "MP2": 18.23, "CCSD(T)": 18.74, "ZBL": 31.75, "Kr–C": 23.07, "Molière": 28.62}, {"distance_Å": 1.6, "r²SCAN": 10.97, "LDA": 9.302, "PBE0": 11.17, "ωB97M-V": 11.31, "Hartree–Fock": 14.02, "MP2": 10.84, "CCSD(T)": 11.28, "ZBL": 22.88, "Kr–C": 15.61, "Molière": 18.9}, {"distance_Å": 1.8, "r²SCAN": 2.535, "LDA": 1.105, "PBE0": 2.707, "ωB97M-V": 2.844, "Hartree–Fock": 5.388, "MP2": 2.525, "CCSD(T)": 2.829, "ZBL": 12.3, "Kr–C": 7.234, "Molière": 8.337}, {"distance_Å": 2.0, "r²SCAN": -1.091, "LDA": -2.353, "PBE0": -0.931, "ωB97M-V": -0.769, "Hartree–Fock": 1.621, "MP2": -0.869, "CCSD(T)": -0.804, "ZBL": 6.882, "Kr–C": 3.399, "Molière": 3.723}, {"distance_Å": 2.2, "r²SCAN": -2.342, "LDA": -3.507, "PBE0": -2.186, "ωB97M-V": -2.017, "Hartree–Fock": 0.095, "MP2": -2.252, "CCSD(T)": -2.132, "ZBL": 3.97, "Kr–C": 1.614, "Molière": 1.68}], "closest_approach": {"about": "The turning point of a head-on collision with that energy in the centre-of-mass frame, by interpolating each method's energies.", "values": [{"energy_eV": 1, "distance_Å": {"r²SCAN": 1.864, "LDA": 1.804, "PBE0": 1.871, "ωB97M-V": 1.879, "Hartree–Fock": 2.05, "MP2": 1.869, "CCSD(T)": 1.878, "ZBL": 2.739, "Kr–C": 2.33, "Molière": 2.331}, "formulas'_errors_in_%_of_r²SCAN's_distance": {"ZBL": 47.0, "Kr–C": 25.0, "Molière": 25.1}, "of_the_methods_but_Hartree–Fock": {"spread_in_%_of_r²SCAN's_distance": 4.0, "against_ZBL": "all stop the atoms closer together"}}, {"energy_eV": 3, "distance_Å": {"r²SCAN": 1.783, "LDA": 1.736, "PBE0": 1.789, "ωB97M-V": 1.794, "Hartree–Fock": 1.91, "MP2": 1.782, "CCSD(T)": 1.794, "ZBL": 2.305, "Kr–C": 2.033, "Molière": 2.054}, "formulas'_errors_in_%_of_r²SCAN's_distance": {"ZBL": 29.3, "Kr–C": 14.0, "Molière": 15.2}, "of_the_methods_but_Hartree–Fock": {"spread_in_%_of_r²SCAN's_distance": 3.3, "against_ZBL": "all stop the atoms closer together"}}, {"energy_eV": 10, "distance_Å": {"r²SCAN": 1.616, "LDA": 1.589, "PBE0": 1.62, "ωB97M-V": 1.622, "Hartree–Fock": 1.674, "MP2": 1.614, "CCSD(T)": 1.622, "ZBL": 1.87, "Kr–C": 1.715, "Molière": 1.755}, "formulas'_errors_in_%_of_r²SCAN's_distance": {"ZBL": 15.7, "Kr–C": 6.1, "Molière": 8.6}, "of_the_methods_but_Hartree–Fock": {"spread_in_%_of_r²SCAN's_distance": 2.1, "against_ZBL": "all stop the atoms closer together"}}, {"energy_eV": 30, "distance_Å": {"r²SCAN": 1.396, "LDA": 1.382, "PBE0": 1.398, "ωB97M-V": 1.399, "Hartree–Fock": 1.421, "MP2": 1.394, "CCSD(T)": 1.398, "ZBL": 1.517, "Kr–C": 1.433, "Molière": 1.489}, "formulas'_errors_in_%_of_r²SCAN's_distance": {"ZBL": 8.7, "Kr–C": 2.7, "Molière": 6.6}, "of_the_methods_but_Hartree–Fock": {"spread_in_%_of_r²SCAN's_distance": 1.3, "against_ZBL": "all stop the atoms closer together"}}, {"energy_eV": 100, "distance_Å": {"r²SCAN": 1.125, "LDA": 1.12, "PBE0": 1.126, "ωB97M-V": 1.127, "Hartree–Fock": 1.134, "MP2": 1.125, "CCSD(T)": 1.126, "ZBL": 1.18, "Kr–C": 1.138, "Molière": 1.205}, "formulas'_errors_in_%_of_r²SCAN's_distance": {"ZBL": 4.8, "Kr–C": 1.1, "Molière": 7.1}, "of_the_methods_but_Hartree–Fock": {"spread_in_%_of_r²SCAN's_distance": 0.7, "against_ZBL": "all stop the atoms closer together"}}, {"energy_eV": 300, "distance_Å": {"r²SCAN": 0.895, "LDA": 0.892, "PBE0": 0.895, "ωB97M-V": 0.895, "Hartree–Fock": 0.898, "MP2": 0.895, "CCSD(T)": 0.896, "ZBL": 0.912, "Kr–C": 0.888, "Molière": 0.957}, "formulas'_errors_in_%_of_r²SCAN's_distance": {"ZBL": 2.0, "Kr–C": -0.7, "Molière": 7.0}, "of_the_methods_but_Hartree–Fock": {"spread_in_%_of_r²SCAN's_distance": 0.4, "against_ZBL": "all stop the atoms closer together"}}, {"energy_eV": 1000, "distance_Å": {"r²SCAN": 0.652, "LDA": 0.651, "PBE0": 0.652, "ωB97M-V": 0.652, "Hartree–Fock": 0.654, "ZBL": 0.66, "Kr–C": 0.645, "Molière": 0.703}, "formulas'_errors_in_%_of_r²SCAN's_distance": {"ZBL": 1.2, "Kr–C": -1.1, "Molière": 7.7}, "of_the_methods_but_Hartree–Fock": {"spread_in_%_of_r²SCAN's_distance": 0.3, "against_ZBL": "all stop the atoms closer together"}}, {"energy_eV": 3000, "distance_Å": {"r²SCAN": 0.4644, "LDA": 0.4638, "PBE0": 0.4643, "ωB97M-V": 0.4645, "Hartree–Fock": 0.4648, "ZBL": 0.4676, "Kr–C": 0.4591, "Molière": 0.4925}, "formulas'_errors_in_%_of_r²SCAN's_distance": {"ZBL": 0.7, "Kr–C": -1.1, "Molière": 6.0}, "of_the_methods_but_Hartree–Fock": {"spread_in_%_of_r²SCAN's_distance": 0.1, "against_ZBL": "all stop the atoms closer together"}}]}, "momentum_transfer_cross_section": {"about": "The classical scattering integral of 1 − cos θ over the impact area, at that energy in the centre-of-mass frame, by our own quadrature. A calculated curve counts only where it's positive, so the pair's attraction is left out. The nuclear stopping is the energy that the moving atom loses to one at rest, integrated over the impact area, and so is that area times half its loss in a head-on collision. It's for the elements' mean masses, and leaves out electronic stopping.", "values": [{"energy_eV": 100, "area_Å²": {"r²SCAN": 4.59, "LDA": 4.54, "PBE0": 4.6, "ωB97M-V": 4.61, "Hartree–Fock": 4.66, "MP2": 4.58, "CCSD(T)": 4.6, "ZBL": 5.08, "Kr–C": 4.69, "Molière": 5.18}, "formulas'_errors_in_%_of_r²SCAN's_area": {"ZBL": 10.6, "Kr–C": 2.1, "Molière": 12.9}, "nuclear_stopping": {"Ge on Sb": {"energy_in_the_laboratory_eV": 160, "eV_Å²": {"r²SCAN": 343.0, "ZBL": 380.0}}, "Sb on Ge": {"energy_in_the_laboratory_eV": 268, "eV_Å²": {"r²SCAN": 575.0, "ZBL": 637.0}}}}, {"energy_eV": 300, "area_Å²": {"r²SCAN": 2.95, "LDA": 2.93, "PBE0": 2.95, "ωB97M-V": 2.95, "Hartree–Fock": 2.97, "MP2": 2.95, "CCSD(T)": 2.95, "ZBL": 3.11, "Kr–C": 2.94, "Molière": 3.37}, "formulas'_errors_in_%_of_r²SCAN's_area": {"ZBL": 5.5, "Kr–C": -0.3, "Molière": 14.4}, "nuclear_stopping": {"Ge on Sb": {"energy_in_the_laboratory_eV": 479, "eV_Å²": {"r²SCAN": 661.0, "ZBL": 697.0}}, "Sb on Ge": {"energy_in_the_laboratory_eV": 803, "eV_Å²": {"r²SCAN": 1110.0, "ZBL": 1170.0}}}}, {"energy_eV": 1000, "area_Å²": {"r²SCAN": 1.66, "LDA": 1.65, "PBE0": 1.66, "ωB97M-V": 1.66, "Hartree–Fock": 1.67, "ZBL": 1.69, "Kr–C": 1.61, "Molière": 1.91}, "formulas'_errors_in_%_of_r²SCAN's_area": {"ZBL": 1.7, "Kr–C": -2.9, "Molière": 14.9}, "nuclear_stopping": {"Ge on Sb": {"energy_in_the_laboratory_eV": 1597, "eV_Å²": {"r²SCAN": 1240.0, "ZBL": 1260.0}}, "Sb on Ge": {"energy_in_the_laboratory_eV": 2676, "eV_Å²": {"r²SCAN": 2080.0, "ZBL": 2110.0}}}}, {"energy_eV": 3000, "area_Å²": {"r²SCAN": 0.866, "LDA": 0.864, "PBE0": 0.866, "ωB97M-V": 0.867, "Hartree–Fock": 0.868, "ZBL": 0.884, "Kr–C": 0.85, "Molière": 0.999}, "formulas'_errors_in_%_of_r²SCAN's_area": {"ZBL": 2.0, "Kr–C": -1.9, "Molière": 15.3}, "nuclear_stopping": {"Ge on Sb": {"energy_in_the_laboratory_eV": 4790, "eV_Å²": {"r²SCAN": 1940.0, "ZBL": 1980.0}}, "Sb on Ge": {"energy_in_the_laboratory_eV": 8029, "eV_Å²": {"r²SCAN": 3260.0, "ZBL": 3320.0}}}}]}, "electronic_states": {"about": "In r²SCAN. The screening is the energy as a share of the bare nuclei's repulsion. The spin is the excess of electrons with one spin over those with the other, or 2S. Where S² is well over S(S + 1), the determinant mixes several spin states, and its spin needn't be the true ground state's. Other methods' spins are given where their lowest configuration's differs. A dipole is positive if the second atom's end is. The next configuration's energy is over the lowest's, and is given only where one that was run lies within 1 eV. It has to differ in its numbers of σ, π, δ or φ electrons, or of doubly filled orbitals.", "values": [{"distance_Å": 0.3, "screening": 0.126, "electrons": "31 σ, 36 π, 12 δ, 4 φ", "spin": 1, "S²": 0.75, "highest_filled_level_eV": -2.31, "dipole_D": -0.94, "next_configuration_eV": 0.93, "starts_tried": 9}, {"distance_Å": 0.35, "screening": 0.0988, "electrons": "31 σ, 36 π, 12 δ, 4 φ", "spin": 1, "S²": 0.75, "highest_filled_level_eV": -2.32, "dipole_D": -1.0, "starts_tried": 17}, {"distance_Å": 0.4, "screening": 0.0798, "electrons": "32 σ, 36 π, 13 δ, 2 φ", "spin": 3, "S²": 3.76, "highest_filled_level_eV": -1.19, "dipole_D": -1.02, "starts_tried": 29}, {"distance_Å": 0.45, "screening": 0.0634, "electrons": "33 σ, 36 π, 13 δ, 1 φ", "spin": 3, "S²": 3.76, "highest_filled_level_eV": -2.51, "dipole_D": -1.54, "starts_tried": 24}, {"distance_Å": 0.5, "screening": 0.0504, "electrons": "33 σ, 36 π, 14 δ", "spin": 3, "S²": 3.75, "highest_filled_level_eV": -2.34, "dipole_D": -1.25, "spin_in_other_methods": {"LDA": 1, "ωB97M-V": 1}, "next_configuration_eV": 0.15, "starts_tried": 22}, {"distance_Å": 0.6, "screening": 0.0336, "electrons": "34 σ, 36 π, 13 δ", "spin": 1, "S²": 1.29, "highest_filled_level_eV": -2.38, "dipole_D": -2.31, "next_configuration_eV": 0.12, "starts_tried": 21}, {"distance_Å": 0.7, "screening": 0.0234, "electrons": "35 σ, 36 π, 12 δ", "spin": 1, "S²": 0.76, "highest_filled_level_eV": -2.35, "dipole_D": -0.48, "next_configuration_eV": 0.9, "starts_tried": 15}, {"distance_Å": 0.8, "screening": 0.0163, "electrons": "35 σ, 36 π, 12 δ", "spin": 1, "S²": 0.75, "highest_filled_level_eV": -2.09, "dipole_D": -0.38, "starts_tried": 9}, {"distance_Å": 0.9, "screening": 0.0112, "electrons": "35 σ, 36 π, 12 δ", "spin": 1, "S²": 0.75, "highest_filled_level_eV": -2.31, "dipole_D": -0.03, "starts_tried": 8}, {"distance_Å": 1.0, "screening": 0.00763, "electrons": "35 σ, 36 π, 12 δ", "spin": 1, "S²": 0.75, "highest_filled_level_eV": -2.74, "dipole_D": 0.31, "starts_tried": 6}, {"distance_Å": 1.1, "screening": 0.00526, "electrons": "35 σ, 36 π, 12 δ", "spin": 1, "S²": 0.75, "highest_filled_level_eV": -3.24, "dipole_D": 0.45, "starts_tried": 6}, {"distance_Å": 1.2, "screening": 0.00366, "electrons": "35 σ, 36 π, 12 δ", "spin": 1, "S²": 0.75, "highest_filled_level_eV": -3.74, "dipole_D": 0.45, "starts_tried": 8}, {"distance_Å": 1.3, "screening": 0.00255, "electrons": "35 σ, 36 π, 12 δ", "spin": 1, "S²": 0.75, "highest_filled_level_eV": -4.21, "dipole_D": 0.41, "starts_tried": 8}, {"distance_Å": 1.4, "screening": 0.00176, "electrons": "35 σ, 36 π, 12 δ", "spin": 1, "S²": 0.76, "highest_filled_level_eV": -4.65, "dipole_D": 0.34, "starts_tried": 8}, {"distance_Å": 1.5, "screening": 0.00118, "electrons": "35 σ, 36 π, 12 δ", "spin": 1, "S²": 0.76, "highest_filled_level_eV": -5.06, "dipole_D": 0.27, "starts_tried": 10}, {"distance_Å": 1.6, "screening": 0.000747, "electrons": "35 σ, 36 π, 12 δ", "spin": 1, "S²": 0.76, "highest_filled_level_eV": -5.42, "dipole_D": 0.21, "starts_tried": 10}, {"distance_Å": 1.8, "screening": 0.000194, "electrons": "35 σ, 36 π, 12 δ", "spin": 1, "S²": 0.76, "highest_filled_level_eV": -6.01, "dipole_D": 0.07, "starts_tried": 8}, {"distance_Å": 2.0, "screening": -9.29e-05, "electrons": "35 σ, 36 π, 12 δ", "spin": 1, "S²": 0.76, "highest_filled_level_eV": -6.13, "dipole_D": -0.07, "next_configuration_eV": 0.82, "starts_tried": 13}, {"distance_Å": 2.2, "screening": -0.000219, "electrons": "35 σ, 36 π, 12 δ", "spin": 1, "S²": 0.76, "highest_filled_level_eV": -5.79, "dipole_D": -0.26, "next_configuration_eV": 0.19, "starts_tried": 26}]}, "convergence_with_the_basis": [{"distance_Å": 0.45, "r²SCAN_eV": {"double_zeta": 3348.2, "triple_zeta": 3310.5, "quadruple_zeta": 3302.4}, "triple_over_quadruple_in_%": 0.2}, {"distance_Å": 0.9, "r²SCAN_eV": {"double_zeta": 295.0, "triple_zeta": 292.0, "quadruple_zeta": 291.3}, "triple_over_quadruple_in_%": 0.2}, {"distance_Å": 1.4, "r²SCAN_eV": {"double_zeta": 29.72, "triple_zeta": 29.46, "quadruple_zeta": 29.31}, "triple_over_quadruple_in_%": 0.5}, {"distance_Å": 1.8, "r²SCAN_eV": {"double_zeta": 2.631, "triple_zeta": 2.535, "quadruple_zeta": 2.496}, "triple_over_quadruple_in_%": 1.6}], "against_VASP": {"about": "How close VASP's PAW files can come. These are other runs than those above: r²SCAN without spin and with Fermi smearing of 0.3 eV, for the pair and its atoms, so that both codes treat spin and occupations alike. The values are free energies. VASP had its PBE-made files, a cubic box of 11 Å and the stated cutoff. Its error is against PySCF with all electrons, and includes those of its frozen cores, its overlapping spheres, its cutoff and its box, and that of PySCF's basis. The box's reached 3.5% in tests with Cs, at 3 eV. VASP's error is given as a percentage only where the all-electron repulsion is over 3 eV. A null is a run that didn't converge or finish, as VASP's may not where its spheres overlap far.", "values": [{"distance_Å": 1.0, "all_electrons_eV": 178.5, "VASP_eV": {"Ge and Sb at 400 eV": 99.04, "Ge_d and Sb at 400 eV": 62.95, "Ge_sv_GW and Sb_sv_GW at 900 eV": 204.6}, "error_in_%": {"Ge and Sb at 400 eV": -44.5, "Ge_d and Sb at 400 eV": -64.7, "Ge_sv_GW and Sb_sv_GW at 900 eV": 14.7}}, {"distance_Å": 1.1, "all_electrons_eV": 111.4, "VASP_eV": {"Ge and Sb at 400 eV": 74.57, "Ge_d and Sb at 400 eV": 49.45, "Ge_sv_GW and Sb_sv_GW at 900 eV": 119.8}, "error_in_%": {"Ge and Sb at 400 eV": -33.1, "Ge_d and Sb at 400 eV": -55.6, "Ge_sv_GW and Sb_sv_GW at 900 eV": 7.5}}, {"distance_Å": 1.2, "all_electrons_eV": 70.71, "VASP_eV": {"Ge and Sb at 400 eV": 54.81, "Ge_d and Sb at 400 eV": 39.91, "Ge_sv_GW and Sb_sv_GW at 900 eV": 73.22}, "error_in_%": {"Ge and Sb at 400 eV": -22.5, "Ge_d and Sb at 400 eV": -43.6, "Ge_sv_GW and Sb_sv_GW at 900 eV": 3.5}}, {"distance_Å": 1.3, "all_electrons_eV": 45.17, "VASP_eV": {"Ge and Sb at 400 eV": 38.91, "Ge_d and Sb at 400 eV": 31.47, "Ge_sv_GW and Sb_sv_GW at 900 eV": 45.81}, "error_in_%": {"Ge and Sb at 400 eV": -13.9, "Ge_d and Sb at 400 eV": -30.3, "Ge_sv_GW and Sb_sv_GW at 900 eV": 1.4}}, {"distance_Å": 1.4, "all_electrons_eV": 28.6, "VASP_eV": {"Ge and Sb at 400 eV": 26.34, "Ge_d and Sb at 400 eV": 23.35, "Ge_sv_GW and Sb_sv_GW at 900 eV": 28.62}, "error_in_%": {"Ge and Sb at 400 eV": -7.9, "Ge_d and Sb at 400 eV": -18.3, "Ge_sv_GW and Sb_sv_GW at 900 eV": 0.1}}, {"distance_Å": 1.5, "all_electrons_eV": 17.57, "VASP_eV": {"Ge and Sb at 400 eV": 16.77, "Ge_d and Sb at 400 eV": 15.96, "Ge_sv_GW and Sb_sv_GW at 900 eV": 17.49}, "error_in_%": {"Ge and Sb at 400 eV": -4.5, "Ge_d and Sb at 400 eV": -9.2, "Ge_sv_GW and Sb_sv_GW at 900 eV": -0.4}}, {"distance_Å": 1.6, "all_electrons_eV": 10.11, "VASP_eV": {"Ge and Sb at 400 eV": 9.797, "Ge_d and Sb at 400 eV": 9.798, "Ge_sv_GW and Sb_sv_GW at 900 eV": 10.1}, "error_in_%": {"Ge and Sb at 400 eV": -3.1, "Ge_d and Sb at 400 eV": -3.1, "Ge_sv_GW and Sb_sv_GW at 900 eV": -0.2}}, {"distance_Å": 1.8, "all_electrons_eV": 1.672, "VASP_eV": {"Ge and Sb at 400 eV": 1.591, "Ge_d and Sb at 400 eV": 1.691, "Ge_sv_GW and Sb_sv_GW at 900 eV": 1.687}}, {"distance_Å": 2.0, "all_electrons_eV": -2.061, "VASP_eV": {"Ge and Sb at 400 eV": -2.066, "Ge_d and Sb at 400 eV": -2.069, "Ge_sv_GW and Sb_sv_GW at 900 eV": -2.059}}, {"distance_Å": 2.2, "all_electrons_eV": -3.552, "VASP_eV": {"Ge and Sb at 400 eV": -3.549, "Ge_d and Sb at 400 eV": -3.553, "Ge_sv_GW and Sb_sv_GW at 900 eV": -3.554}}]}, "run_times": ["a free atom's levels in PySCF, in r²SCAN and then Hartree–Fock, to choose its frozen core, 2 runs (1 atoms): 3 to 17 s each on 16 vCPUs (AMD EPYC).", "all-electron runs of a free atom in PySCF: a search of its configurations in r²SCAN, and then LDA, PBE0, ωB97M-V, Hartree–Fock, MP2 and CCSD(T), 2 runs (1 atoms): 18 to 137 s each on 16 vCPUs (AMD EPYC).", "all-electron runs of the pair at each distance in PySCF: a search of its configurations in r²SCAN, and then LDA, PBE0, ωB97M-V, Hartree–Fock, MP2 and CCSD(T) (2 atoms): 3,062 s on 32 vCPUs (AMD EPYC).", "a search of the pair's configurations, in all-electron Hartree–Fock in PySCF (2 atoms): 849 s on 16 vCPUs (Intel Xeon).", "all-electron r²SCAN single points without spin in PySCF, of the pair and its atoms (2 atoms): 108 s on 16 vCPUs (AMD EPYC)."]}